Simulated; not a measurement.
{"formula": "BaAg2SnTeSe3", "space_group": "P1", "property": "effective masses", "method": {"name": "r²SCAN+rVV10 without spin–orbit coupling or phonons, as the bare bands' conductivity masses, averaged over each edge's carriers at 300 K", "program": "The DFT code and BoltzTraP2 26.3.1"}, "notes": ["A carrier's mass is the harmonic mean over directions.", "The distance to the next band is the least at one k-point, among the states within 0.1 eV of the edge.", "Coordinates of k are in the reciprocal axes of the conventional cell.", "The remaining notes are on the crystal's structure and ground state.", "r²SCAN+rVV10 puts Cu's and Ag's filled d levels too high, so such a compound's gap is typically 0.6 to 1.1 eV too narrow, and can close."], "caution": "Some of these results are doubtful; see the notes after them.", "values": {"electron_mass_mₑ": 0.47, "electron_masses_by_direction_mₑ": {"at 4° from [10−1]": 0.39, "at 11° from [111]": 0.45, "along [1−11]": 0.59}, "electron_density_of_states_mass_mₑ": 0.46, "effective_density_of_conduction_states_at_300_K_per_cm3": 7.9e+18, "conduction_bottom_at": "zone-boundary point k = (0.5, 0.5, −0.5)", "distance_to_the_next_conduction_band_eV": 1.39, "hole_mass_mₑ": 0.37, "hole_masses_by_direction_mₑ": {"at 23° from the normal to the ab plane": 0.25, "at 12° from [1−1−1]": 0.37, "at 12° from [110]": 0.69}, "hole_density_of_states_mass_mₑ": 0.39, "effective_density_of_valence_states_at_300_K_per_cm3": 6.1e+18, "valence_top_at": "zone-boundary point k = (0.5, 0.5, −0.5)", "distance_to_the_next_valence_band_eV": 1.57}, "structure": {"cell": {"a": 6.677, "b": 6.653, "c": 6.817, "alpha": 114.74, "beta": 111.59, "gamma": 101.14}, "sites": [["Ag", "1a", 0, 0, 0], ["Ag", "1a", 0.3322, 0.3687, -0.0003], ["Ba", "1a", 0.6723, 0.1804, 0.4763], ["Sn", "1a", 0.1966, 0.7089, 0.5165], ["Te", "1a", 0.8056, 0.3228, 0.0826], ["Se", "1a", 0.1681, 0.0848, 0.5194], ["Se", "1a", 0.2069, 0.7188, 0.8975], ["Se", "1a", 0.554, 0.6612, 0.4856]], "relaxed_in": "r²SCAN+rVV10", "starting_structure": "a calculated one from the Open Quantum Materials Database"}, "ground_state": {"method": "r²SCAN+rVV10", "program": "dft", "energy_above_hull_meV_per_atom": 27, "magnetic_order": "none"}, "notes_on_the_results": {"notes": ["The gap of these bands, 0.38 eV, is well under HSE06's with spin–orbit coupling, 0.87, so a light band's mass is probably too light."], "on_the_method": {"known_error": "These bands' gap is far from HSE06's, which our tests don't cover, and a light band's mass can then be off by a factor of two or more."}}, "run_times": {"this_property": ["r²SCAN+rVV10 single point with band energies, 5 runs (8 atoms, 100 k-points): from 17 s (bands at 266 k-points) to 33 s (bands at 265 k-points) on 16 vCPUs (AMD EPYC), summing to 2.0 min.", "BoltzTraP2, band interpolation and Boltzmann transport (8 atoms, 2 bands, 631 irreducible k-points): 15 s on 4 vCPUs (AMD EPYC).", "Together these used 33 vCPU-minutes."]}}